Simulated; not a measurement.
{"formula": "Si2CN4", "space_group": "Aea2", "property": "a dopant's or impurity's charge states, levels and formation energy", "of": {"defect": "interstitial Li"}, "series": ["Guests between the atoms in Si2CN4 (Aea2)", "Li between the atoms in different crystals"], "results": {"r²SCAN": {"method": {"name": "r²SCAN supercell at one k-point, searched from several starting structures in PBEsol, corrected for its size, and set against HSE06's band edges, with the energies of the states that are stable or nearly so from a larger supercell of 168 atoms", "program": "VASP 6.6.1 for the supercells and the alignment of the band edges, and our DFT code for the host's permittivities, gap in HSE06 and competing phases, with our own scripts for the search, the relaxations and the size correction", "known_error": "As it's run here, against 10 measured levels of interstitials (all in Si or Ge), this method was 0.08 eV off on average, or 7% of the gap (18% at worst), where guessing mid-gap is 27% off. Any that it didn't find in the gap (2) count as at its edge. That passed our mark. The tests of the method as it's run here weren't blind: the calculation, and our rules for which values count, were refined after results on those cases had been seen, though nothing was fitted to them. Formation energies were checked only for 8 interstitial 3d metals in Si, and were 0.43 eV (16%) from measured ones on average, and mostly too low.", "formation_energies": "They are VASP's, all raised by 0.02 eV, which is our DFT code's difference from it on single points at a charge of +1, each with its own elements. That is because VASP's PAW files here are lighter. At a charge of −3 the shifted energy still lies about 0.11 eV below our DFT code's."}, "values": {"host_band_gap_in_HSE06_eV": 5.77, "stable_charges": [1], "further_charges_may_be_stable": true, "transition_levels": [], "formation_energy_with_fermi_level_at_valence_band_top_eV": {"+1": -1.87}, "formation_energy_with_fermi_level_in_mid_gap_eV": 1.01, "growth_for_these_energies": {"chemical_potentials_from_elements_at_0_K_eV": {"Li": -1.95}, "in_equilibrium_with": ["the phases into which the crystal would decompose, in its place", "solid Si₃N₄ from the Materials Project", "solid LiSi₂N₃ from the Materials Project"]}}, "bader_charges": {"method": "Bader's partition of r²SCAN's density in our DFT code, on VASP's structures and spins, in units of e. They are usually much smaller than formal charges.", "by_the_cell's_charge": {"+1": {"guest": 0.91, "nearest_neighbours": [{"element": "C", "count": 1, "mean_charge": 1.88, "in_the_perfect_crystal": 1.94}, {"element": "N", "count": 4, "mean_charge": -1.97, "in_the_perfect_crystal": -1.96}]}, "−1": {"guest": 0.9, "nearest_neighbours": [{"element": "C", "count": 1, "mean_charge": 1.26, "in_the_perfect_crystal": 1.94}, {"element": "N", "count": 3, "mean_charge": -1.86, "in_the_perfect_crystal": -1.81}]}, "−2": {"guest": 0.9, "nearest_neighbours": [{"element": "C", "count": 2, "mean_charge": 1.27, "in_the_perfect_crystal": 1.94}, {"element": "N", "count": 4, "mean_charge": -1.88, "in_the_perfect_crystal": -1.81}]}, "−3": {"guest": 0.9, "nearest_neighbours": [{"element": "C", "count": 2, "mean_charge": 1.23, "in_the_perfect_crystal": 1.94}, {"element": "N", "count": 4, "mean_charge": -1.88, "in_the_perfect_crystal": -1.81}]}}}, "second_code": {"method": "Our DFT code repeated the stable states in r²SCAN as single points on VASP's structures and spins, with its own PAW files and its own energies of the elements. It then searched each for a lower electronic state, with the spin free and the atoms held. The structures, the band edges, any change in a larger supercell and any hydrogen-like estimate are taken from the first calculation, so those aren't checked.", "formation_energy_from_the_elements_in_mid_gap": {"VASP_eV": -0.95, "dft_eV": -0.93, "difference_as_percent": 1.8}, "search_by_charge": {"+1": "It found no state more than 0.05 eV lower.", "−1": "It found no state more than 0.05 eV lower.", "−2": "It found no state more than 0.05 eV lower.", "−3": "It found no state more than 0.05 eV lower."}}}, "HSE06": {"method": {"name": "HSE06 supercell at one k-point, with the atoms relaxed from where r²SCAN left them after a search in PBEsol, and corrected for its size, with r²SCAN's changes of energy in a larger supercell of 168 atoms", "program": "Our DFT code, after the semilocal runs in VASP 6.6.1, with our own scripts for the search, the relaxations and the size correction", "known_error": "As it's run here, against 9 measured levels of interstitials (all in Si or Ge), this method was 0.13 eV off on average, or 12% of the gap (28% at worst), where guessing mid-gap is 26% off. Any that it didn't find in the gap (2) count as at its edge. That missed our pass mark, since it lacked over a fifth of the levels. It gave no value for 1 more. The tests of the method as it's run here weren't blind: the calculation, and our rules for which values count, were refined after results on those cases had been seen, though nothing was fitted to them."}, "values": {"host_band_gap_eV": 5.78, "stable_charges": [1], "further_charges_may_be_stable": true, "transition_levels": []}}, "DD-RSH-CAM": {"method": {"name": "DD-RSH-CAM supercell at one k-point, with the atoms relaxed from where r²SCAN left them after a search in PBEsol, and corrected for its size, with r²SCAN's changes of energy in a larger supercell of 168 atoms", "program": "Our DFT code, after the semilocal runs in VASP 6.6.1, with our own scripts for the search, the relaxations and the size correction", "known_error": "As it's run here, against 9 measured levels of interstitials (all in Si or Ge), this method was 0.23 eV off on average, or 20% of the gap (54% at worst), and mostly too high, where guessing mid-gap is 26% off. Any that it didn't find in the gap (2) count as at its edge. That missed our pass mark, since it lacked over a fifth of the levels. It gave no value for 1 more. The tests of the method as it's run here weren't blind: the calculation, and our rules for which values count, were refined after results on those cases had been seen, though nothing was fitted to them."}, "values": {"host_band_gap_eV": 7.46, "stable_charges": [1], "further_charges_may_be_stable": true, "transition_levels": []}}}, "agreement": "The functionals r²SCAN, HSE06 and DD-RSH-CAM agree that this defect can turn positive (a donor level), and that it is stable at a charge of +1. A level counts here however deep it is, and needn't dope the crystal. Further charges may be stable in each. These results aren't independent: the hybrids start from r²SCAN's structures and spins, or from each other's, and try no other charge, and r²SCAN takes HSE06's band edges.", "formation_energy_from_the_elements_in_mid_gap": {"about": "The guest comes from its element at 0 K, and any atom that it replaces returns to its own, so no compound limits their chemical potentials. The Fermi level is in the middle of HSE06's gap, and each method has its own lowest charge there. The elements have r²SCAN's structures and magnetic orders in each method, but for weak moments and moves worth under 0.05 eV, and any change that r²SCAN found in a larger supercell is added in each. Unless it's noted otherwise, the r²SCAN and rev-vdW-DF2 values are VASP's, shifted by our DFT code's difference from it on single points in r²SCAN. The HSE06 value comes from the same code and supercells as its levels, with no dispersion forces. The rev-vdW-DF2 value comes from single points in VASP on r²SCAN's structures and spins, at each charge within 0.5 eV of the lowest in r²SCAN. HSE06's and rev-vdW-DF2's formation energies haven't been checked against measurements.", "r²SCAN": {"program": "VASP, shifted towards our DFT code", "charge": 1, "energy_eV": -0.93}, "HSE06": {"program": "our DFT code", "charge": 1, "energy_eV": -0.81, "by_charge_with_fermi_level_at_valence_band_top_eV": {"+1": -3.7}}, "rev-vdW-DF2": {"program": "VASP, shifted towards our DFT code", "charge": 1, "energy_eV": -0.95}, "agreement": {"on_the_sign": "they agree", "spread_eV": 0.14, "spread_as_percent_of_the_mean_size": 16}}, "explaining_quantities": {"about": "These are for the first supercell, and the charges that came out stable, except those whose energy is only an estimate. Each functional relaxes from the last one's structure, and stops once it's predicted to gain under 8 meV more (16 in r²SCAN, after its first step), so distances may be a few hundredths of an Å off its own minimum, or still the last one's. One k-point can split bonds that should be equal, by as much as 6% for a soft centre in a narrow gap, and so a splitting of that size doesn't show a real distortion. A guest's move off its site may be false too. Orbitals are Kohn–Sham ones at the supercell's one k-point, which misses the band edges, and count from that functional's own valence-band top with no correction for the cell's charge, so they aren't transition levels. The nearest atoms needn't all be bonded.", "host_band_edges_on_r²SCAN's_structure_with_the_mean_potentials_aligned": {"r²SCAN": {"valence_band_top_eV": 0.0, "conduction_band_bottom_eV": 4.94}, "HSE06": {"valence_band_top_eV": -0.61, "conduction_band_bottom_eV": 5.17}}, "host_static_permittivity_in_r²SCAN_principal_values": [5.0, 5.1, 8.9], "r²SCAN": {"moments_and_shares": "within VASP's atomic spheres", "by_charge": {"+1": {"nearest_atoms_Å": {"N": [2.18, 2.18, 2.19, 2.2], "C": [2.64]}, "largest_move_of_a_host_atom_Å": 0.34, "the_cell's_moment_μB": 0, "highest_filled_orbital": {"eV": -0.1, "percent_on_the_guest": 0}, "lowest_empty_orbital": {"eV": 4.83, "percent_on_the_guest": 3}}, "-1": {"is_settled": false, "nearest_atoms_Å": {"N": [1.93, 2.03, 2.27], "C": [2.31, 2.39]}, "largest_move_of_a_host_atom_Å": 1.2, "the_cell's_moment_μB": 0, "highest_filled_orbital": {"eV": 1.17, "percent_on_the_guest": 1}, "lowest_empty_orbital": {"eV": 4.28, "percent_on_the_guest": 1}}, "-2": {"is_settled": false, "nearest_atoms_Å": {"N": [2.1, 2.12, 2.14, 2.26], "C": [2.37, 2.46]}, "largest_move_of_a_host_atom_Å": 1.19, "the_cell's_moment_μB": 1, "moment_on_the_guest_μB": 0.01, "highest_filled_orbital": {"eV": 2.47, "percent_on_the_guest": 2}, "lowest_empty_orbital": {"eV": 4.36, "percent_on_the_guest": 1}}, "-3": {"is_settled": false, "nearest_atoms_Å": {"N": [2.1, 2.11, 2.16, 2.3], "C": [2.25, 2.47]}, "largest_move_of_a_host_atom_Å": 1.26, "the_cell's_moment_μB": 0, "highest_filled_orbital": {"eV": 1.41, "percent_on_the_guest": 0}, "lowest_empty_orbital": {"eV": 4.19, "percent_on_the_guest": 2}}}}, "HSE06": {"moments_and_shares": "Hirshfeld's and Voronoi's, in our DFT code", "by_charge": {"+1": {"nearest_atoms_Å": {"N": [2.18, 2.18, 2.19, 2.19], "C": [2.64]}, "largest_move_of_a_host_atom_Å": 0.33, "the_cell's_moment_μB": 0, "highest_filled_orbital": {"eV": -0.1, "percent_on_the_guest": 0}, "lowest_empty_orbital": {"eV": 5.71, "percent_on_the_guest": 3}}, "-1": {"is_settled": false, "nearest_atoms_Å": {"N": [1.91, 2.01, 2.29], "C": [2.3, 2.38]}, "largest_move_of_a_host_atom_Å": 1.19, "the_cell's_moment_μB": 0, "highest_filled_orbital": {"eV": 1.07, "percent_on_the_guest": 1}, "lowest_empty_orbital": {"eV": 5.21, "percent_on_the_guest": 2}}, "-3": {"is_settled": false, "nearest_atoms_Å": {"N": [2.09, 2.1, 2.16, 2.3], "C": [2.25, 2.45]}, "largest_move_of_a_host_atom_Å": 1.26, "the_cell's_moment_μB": 0, "highest_filled_orbital": {"eV": 1.35, "percent_on_the_guest": 0}, "lowest_empty_orbital": {"eV": 5.17, "percent_on_the_guest": 3}}}}, "DD-RSH-CAM": {"moments_and_shares": "Hirshfeld's and Voronoi's, in our DFT code", "by_charge": {"+1": {"nearest_atoms_Å": {"N": [2.16, 2.21, 2.22, 2.23], "C": [2.65]}, "largest_move_of_a_host_atom_Å": 0.3, "the_cell's_moment_μB": 0, "highest_filled_orbital": {"eV": -0.11, "percent_on_the_guest": 0}, "lowest_empty_orbital": {"eV": 7.38, "percent_on_the_guest": 3}}, "-1": {"is_settled": false, "nearest_atoms_Å": {"N": [1.9, 1.98], "C": [2.27, 2.36]}, "largest_move_of_a_host_atom_Å": 1.16, "the_cell's_moment_μB": 0, "highest_filled_orbital": {"eV": 1.17, "percent_on_the_guest": 0}, "lowest_empty_orbital": {"eV": 6.89, "percent_on_the_guest": 2}}, "-2": {"is_settled": false, "nearest_atoms_Å": {"N": [2.08, 2.1, 2.18, 2.19], "C": [2.36, 2.44]}, "largest_move_of_a_host_atom_Å": 1.16, "the_cell's_moment_μB": 1, "moment_on_the_guest_μB": 0.02, "highest_filled_orbital": {"eV": 2.55, "percent_on_the_guest": 4}, "lowest_empty_orbital": {"eV": 6.99, "percent_on_the_guest": 2}}, "-3": {"is_settled": false, "nearest_atoms_Å": {"N": [2.07, 2.09, 2.22, 2.28], "C": [2.25, 2.42]}, "largest_move_of_a_host_atom_Å": 1.22, "the_cell's_moment_μB": 0, "highest_filled_orbital": {"eV": 1.33, "percent_on_the_guest": 1}, "lowest_empty_orbital": {"eV": 6.85, "percent_on_the_guest": 4}}, "-5": {"is_settled": false, "nearest_atoms_Å": {"N": [2.04, 2.09, 2.21, 2.46], "C": [2.31, 2.42]}, "largest_move_of_a_host_atom_Å": 1.07, "the_cell's_moment_μB": 0, "highest_filled_orbital": {"eV": 1.49, "percent_on_the_guest": 0}, "lowest_empty_orbital": {"eV": 6.66, "percent_on_the_guest": 3}}}}}, "structure": {"host": {"relaxed_in": "r²SCAN", "relaxed_by": "our DFT code", "cell": {"a": 5.467, "b": 13.926, "c": 4.85}, "sites": [["Si", "8b", 0.097, 0.2023, 0], ["C", "4a", 0, 0, 0.0491], ["N", "8b", 0.0282, 0.0856, 0.0553], ["N", "8b", 0.1257, 0.228, 0.6543]], "starting_structure": "a calculated one from the Materials Project"}, "defect_in_r²SCAN": {"supercell_vectors_Å": [[10.935, 0.0, 0.0], [5.467, -6.963, -7.274], [5.467, 6.963, -7.274]], "the_16_nearest_atoms_from_the_guest_by_charge_Å": {"+1": [["N", -0.49, -0.13, -2.12], ["N", -1.06, 1.84, 0.48], ["N", 2.18, -0.1, -0.02], ["N", -0.45, -0.15, 2.15], ["C", 2.29, -1.32, -0.03], ["C", -0.36, -1.32, -2.39], ["C", -0.36, -1.34, 2.39], ["Si", -0.92, 1.5, 2.18], ["N", -2.8, -0.19, 0.05], ["Si", 0.12, 2.9, -0.24], ["Si", -2.61, 1.47, -0.24], ["N", 1.63, 2.5, 0.51], ["N", 0.28, 2.49, -1.91], ["Si", -0.93, 1.47, -2.63], ["Si", 2.82, 1.49, -0.24], ["N", 2.28, -2.52, 0.01]], "-1, not settled": [["N", -1.55, -0.81, 0.83], ["N", -1.16, 1.43, 0.84], ["N", 1.45, -0.77, -1.56], ["C", -1.89, 0.39, 1.27], ["C", 1.49, 0.43, -1.81], ["N", 1.45, 1.63, -1.92], ["Si", -1.84, -2.42, 0.5], ["Si", -0.81, 3.04, 0.55], ["C", 1.45, 0.37, 3.21], ["N", -1.94, -2.81, -1.21], ["Si", 1.96, -2.4, -1.95], ["N", -0.59, -3.4, 1.23], ["N", -0.59, 3.43, -1.17], ["N", 1.65, -0.82, 3.2], ["N", 2.12, -2.76, 1.23], ["N", 0.78, -3.42, -1.19]], "-2, not settled": [["N", -1.56, -0.96, 1.02], ["N", -1.25, 1.29, 1.12], ["N", 1.42, -0.98, -1.27], ["N", 1.2, 1.35, -1.36], ["C", 1.47, 0.19, -1.85], ["C", -1.93, 0.21, 1.52], ["Si", -0.86, 2.86, 0.78], ["Si", -1.87, -2.57, 0.74], ["N", -0.65, 3.29, -0.92], ["Si", 0.88, 2.96, -1.71], ["Si", 1.9, -2.54, -1.7], ["N", 0.71, 3.3, 1.48], ["C", 1.41, 0.17, 3.42], ["N", -1.98, -2.99, -0.96], ["N", 0.75, -3.64, -0.95], ["N", 1.57, -1.03, 3.42]], "-3, not settled": [["N", -1.56, -0.96, 1.04], ["N", -1.24, 1.3, 1.12], ["N", 0.96, -1.02, -1.65], ["C", 0.56, 0.14, -2.18], ["N", 0.97, 1.28, -1.65], ["C", -1.93, 0.23, 1.51], ["Si", -0.9, 2.89, 0.81], ["Si", -1.92, -2.56, 0.76], ["C", -0.63, 0.14, -3.33], ["Si", 1.72, -2.49, -1.74], ["N", -0.71, 3.33, -0.88], ["Si", 0.77, 2.95, -1.76], ["N", 0.68, 3.32, 1.52], ["N", -2.04, -3.0, -0.93], ["C", 1.4, 0.22, 3.47], ["N", 0.68, -3.65, -0.92]]}}}, "notes": {"on all the methods": ["Charges from +1 to −5 were calculated, in a supercell of 84 atoms whose images lie 10.9 Å apart. There, at one mean-value k-point, away from Γ, VASP relaxed 142 defect structures with PBEsol, and then, with r²SCAN, the best at each charge that the defect held. A relaxation stops, often at its first step in the second functional, once it is predicted to gain under 4 meV more in the first or 8 meV in the second (16 after its first step), and that gain is counted. One that runs out of steps may have up to 50 meV left. The size correction (after Kumagai and Oba) uses a static permittivity of 5.0 to 8.9 by axis. Of the structures in PBEsol, 76 began from random places, at charges of +1, 0, −1, −2, −3, −4 and −5, and eight of these came to no usable end. Where PBEsol left other forms near the best there, the lowest few were relaxed in r²SCAN too. Last, three in PBEsol began from the best structure of a nearby charge. That stage, with its finds carried to nearby charges, lowered the first supercell's own state by 0.25 eV at −1, 0.63 eV at −2, 1.41 eV at −3, 0.34 eV at −4 and 0.55 eV at −5.", "Only its likeliest places and some random ones were calculated, so a lower one may have been missed.", "A guest that takes a host atom's site, and leaves that atom between the others, can count as this defect too, but the search often misses such forms. The values aren't compared with those of the two as separate defects, which may cost less.", "Only the nearest neighbours are listed, so longer bonds may be left out.", "Every value leaves out spin–orbit coupling, which in r²SCAN hardly changes the host's gap.", "The host was relaxed with its symmetry kept. On a coarser k-mesh that both codes took, VASP's gap with the supercell's PAW files differs from our DFT code's in HSE06 by +0.001 eV (+0.0%), and in DD-RSH-CAM by +0.026 eV (+0.4%).", "DD-RSH-CAM's share of exact exchange comes from the electronic permittivity in r²SCAN, and wasn't made self-consistent. Fitted to the screening in the random-phase approximation on r²SCAN's bands, its inverse range is 1.31 Å⁻¹.", "The search can still miss a lower structure. In 91 settled defects of a random sample, twelve further random starting structures at each charge that they held lowered the least energy at some Fermi level by over 0.1 eV in 11, in r²SCAN's first supercell. The median of those falls was 0.4 eV (17% of the gap), and the largest 1.9 eV. Counting unstable charges too, 27 of 424 states fell by over 0.1 eV. This record's values include no such further random structures.", "At a charge of −1 and −4, the stage with random starts replaced the search's earlier state, for a gain of under 0.5 eV. That earlier state didn't go on to any larger supercell or hybrid, where it could be the lower. ", "To scale any error here, 0.1 eV is 1.7% of this crystal's gap in HSE06. The tests and other runs of ours that the methods' notes cite mostly used earlier builds of the programs."], "on r²SCAN": ["Aligned by the mean electrostatic potential, HSE06's valence-band top lies 0.61 eV below r²SCAN's, and its conduction-band bottom 0.23 eV above r²SCAN's, whose gap is 4.94 eV with the supercell's settings. Unless it is said below, a deep level stays put while those edges move, so its depth changes by that edge's shift.", "With r²SCAN, VASP also relaxed the states that are stable or nearly so in a larger supercell, of 168 atoms whose images lie 13.9 Å apart, and corrected them likewise. That changed their energies by 0.00 eV at +1, +0.03 eV at 0, +0.08 eV at −1, −0.07 eV at −2 and −0.12 eV at −3. The results include those changes, while the structures and the relaxation that follows a capture are the first cell's. Any other charge takes the change of the nearest one that was repeated. Counting from the valence-band top, the first cell alone gave (+1/−1) at 3.93 eV; (−1/−2) at 4.93 eV; (−2/−3) at 4.94 eV. Not all of that is settled. A still larger cell might move (−1/−2) by up to as much again, either way.", "At a charge of +1, it has 4 N at 2.19 Å and 1 C at 2.64 Å. At a charge of −1, it has 3 N at 1.93 to 2.27 Å and 1 C at 2.31 Å, and one C atom has moved 1.2 Å towards it. At a charge of −2, with one unpaired electron and 60% of the atoms' spin on one C, it has 4 N at 2.10 to 2.26 Å and 2 C at 2.37 to 2.46 Å, and one C atom has moved 1.2 Å towards it. At a charge of −3, it has 4 N at 2.10 to 2.30 Å and 2 C at 2.25 to 2.47 Å, and 2 C atoms have moved 1.1 to 1.3 Å off their sites.", "By these energies the crystal can't form from N₂ at 1000 K and 1 bar (−1.03 eV for N), so, of the growths that its competing phases allow, the one that needs the least of that gas is taken, whether or not it is the best. These energies put the crystal 82 meV per atom above its competing phases of other formulas, so it is taken as level with them, which narrows the chemical potentials' range or fixes them. From its element at 0 K, whatever else that would form, it costs 1.95 eV less.", "The following capture's numbers are only for information, and aren't settled, since the energy of one of its two charges isn't. At a charge of −1 the defect can capture a hole from the valence-band top, which frees 3.74 eV. The atoms then move, by 8.9 amu^½ Å in mass-weighted distance, and give 2.32 eV to phonons, so the emission peaks at 1.42 eV. Of that relaxation, 0.23 eV is the correction for the cell's size, mostly for the ions' polarisation beyond it. The motion and its forces are only those within the cell. Any error in HSE06's gap passes into these energies. So this capture's relaxation probably includes a step from one well to another, which one pair of parabolas doesn't describe, and no phonon energy, Huang–Rhys factor, barrier or width is given. This capture is at the level (0/−1), 3.74 eV above the valence-band top and 2.03 eV below the conduction-band bottom. That isn't among the levels above, since the state at a charge of 0 misses being stable by 0.23 eV where it comes nearest. In that state, with one unpaired electron and 62% of the atoms' spin on one C, it has 4 N at 2.02 to 2.35 Å.", "At a charge of −5 the search's last stage found a form 1.0 eV lower in PBEsol. It isn't counted, since it moved atoms too far out for this cell, may have distorted the crystal as a whole, or didn't settle in r²SCAN, so such a state isn't ruled out, and the energy and levels at that charge may be off by as much. At a charge of −1 or −2 or −3 the defect has more electrons than its kind usually holds. The extra electrons may be trapped on the host's atoms beside it, and no run shows whether they would be lower if trapped far away.", "A charge more negative than 0 would be unusual for this defect, and isn't counted. Whether a charge more negative than +1 is stable isn't known, since that turns on an energy that this method can't give.", "These numbers aren't settled, and are only for information. With the Fermi level at the valence-band top, the formation energy came out at 2.32 eV at a charge of 0, 6.06 eV at −1, 10.84 eV at −2, 15.73 eV at −3, 22.13 eV at −4 and 28.15 eV at −5. Counted from the valence-band top, the runs put the level (+1/−1) at 3.96 eV, the level (−1/−2) at 4.78 eV and the level (−2/−3) at 4.89 eV.", "With the Fermi level less than 1.87 eV above the valence-band top its energy is below zero, so it would form until it had pushed the Fermi level back. No growth is in equilibrium with so unstable a crystal. ", "HSE06 often makes so wide a gap too narrow, by a few tenths of an eV or, in the widest, by over 2 eV, so levels may lie further from one edge or both than is given, and one just inside the true gap may be missed. The edges' error also passes into the formation energies of charged states, and of those with a shallow or localised carrier.", "The chemical potentials rest on energies at 0 K in r²SCAN, by our DFT code, of the elements, the host and any competing phases, each relaxed within its symmetry and searched for lower magnetic states in small cells. Those phases were picked from lists of known and predicted crystals by earlier calculations and learned potentials' estimates, so one may have been missed. Unmeasured cells that seem to be only the host with a little of the guest weren't counted."], "on HSE06": ["Our DFT code then relaxed the perfect cell and seven of the defect's structures in HSE06, on the same lattice. The perfect cell's atoms moved by up to 0.01 Å, which gained 0.07 eV, and the defect's structures were given the same moves beforehand. The valence-band top and the gap of 5.78 eV are HSE06's by our DFT code for the crystal's own cell, whose atoms were relaxed likewise, but on a k-mesh and with its symmetry kept. That widened the gap by 0.01 eV.", "The study in r²SCAN has these doubts. A charge more negative than 0 would be unusual for this defect, and isn't counted. Whether a charge more negative than +1 is stable isn't known, since that turns on an energy that this method can't give. The hybrid started only from its structures, so a level beside a charge of −1 isn't settled here either.", "At each structure's end our DFT code searched for a lower electronic state, with the net spin free. The atoms were held in that search, so it can miss a state that is lower only once they have moved. For the states that count it found none more than 0.03 eV lower.", "With r²SCAN, VASP also relaxed the states that are stable or nearly so in a larger supercell, of 168 atoms whose images lie 13.9 Å apart, and corrected them likewise. That changed their energies by 0.00 eV at +1, +0.03 eV at 0, +0.08 eV at −1, −0.07 eV at −2 and −0.12 eV at −3. HSE06 wasn't run in that cell, and its energies at those charges are given the same changes. A still larger cell might move a level by up to as much again, either way. Any other charge takes the change of the nearest one that was repeated.", "As the Fermi level rises through the gap, the defect's charge seems to go from +1 to −1, then −3. (+1/−1) isn't settled, and came out 3.96 eV above the valence-band top and 1.82 eV below the conduction-band bottom. It takes more than one electron at once (negative U), and there the charge 0 lies 0.32 eV higher. (−1/−3) isn't settled, and came out 4.85 eV above the valence-band top and 0.93 eV below the conduction-band bottom. It takes more than one electron at once, but there the charge −2 lies 0.02 eV higher, so near that a negative U isn't shown.", "Counting from the valence-band top, the study from r²SCAN's energies, in HSE06's gap of 5.77 eV on r²SCAN's structure, has (+1/−1) at 3.96 eV; (−1/−2) at 4.78 eV; (−2/−3) at 4.89 eV. Not all of that study's levels are settled.", "At a charge of +1, it has 4 N at 2.19 Å and 1 C at 2.64 Å. At a charge of −1, it has 3 N at 1.91 to 2.29 Å and 1 C at 2.30 Å, and one C atom has moved 1.2 Å towards it. At a charge of −3, it has 4 N at 2.09 to 2.30 Å and 2 C at 2.25 to 2.45 Å, and 3 C atoms have moved 0.9 to 1.3 Å off their sites.", "The defect's own relaxation in HSE06 gained 0.03 eV at +1, 0.03 eV at 0, 0.03 eV at −1, 0.02 eV at −2, 0.02 eV at −3, 0.02 eV at −4 and 0.02 eV at −5.", "The following capture's numbers are only for information, and aren't settled, since one of its two states isn't counted as stable. At a charge of −1 the defect can capture a hole from the valence-band top, which frees 3.64 eV. The atoms then rearrange, by 8.8 amu^½ Å in mass-weighted distance, and give 2.51 eV to phonons, so the emission peaks at 1.13 eV. Of that relaxation, 0.23 eV is the correction for the cell's size, mostly for the ions' polarisation beyond it. The motion and its forces are only those within the cell. An atom moves by 1.5 Å or more, even to the nearest copy of the final structure. Any error in HSE06's gap passes into these energies. So this capture's relaxation probably includes a step from one well to another, which one pair of parabolas doesn't describe, and no phonon energy, Huang–Rhys factor, barrier or width is given. This capture is at the level (0/−1), 3.64 eV above the valence-band top and 2.14 eV below the conduction-band bottom. That isn't among the levels above, since the state at a charge of 0 misses being stable by 0.32 eV where it comes nearest. In that state, with one unpaired electron and 53% of the atoms' spin on one C, it has 4 N at 2.01 to 2.35 Å.", "At a charge of −5 the search's last stage found a form 1.0 eV lower in PBEsol. It isn't counted, since it moved atoms too far out for this cell, may have distorted the crystal as a whole, or didn't settle in r²SCAN, so such a state isn't ruled out, and the energy and levels at that charge may be off by as much. At a charge of −1 or −3 the defect has more electrons than its kind usually holds. The extra electrons may be trapped on the host's atoms beside it, and no run shows whether they would be lower if trapped far away.", "HSE06 often makes so wide a gap too narrow, by a few tenths of an eV or, in the widest, by over 2 eV, so levels may lie further from one edge or both than is given, and one just inside the true gap may be missed."], "on DD-RSH-CAM": ["Our DFT code then relaxed the perfect cell and seven of the defect's structures in DD-RSH-CAM, on the same lattice. The perfect cell's atoms moved by up to 0.05 Å, which gained 0.35 eV, and the defect's structures were given the same moves beforehand. The valence-band top and the gap of 7.46 eV are DD-RSH-CAM's by our DFT code for the crystal's own cell, whose atoms were relaxed likewise, but on a k-mesh and with its symmetry kept. That widened the gap by 0.04 eV. DD-RSH-CAM's share of exact exchange falls from 100% at short range to 30% at long range, which is the inverse of the crystal's electronic permittivity, and is half way between at 0.4 Å.", "The study in r²SCAN has these doubts. A charge more negative than 0 would be unusual for this defect, and isn't counted. Whether a charge more negative than +1 is stable isn't known, since that turns on an energy that this method can't give. The hybrid started only from its structures, so a level beside a charge of −1 isn't settled here either.", "At each structure's end our DFT code searched for a lower electronic state, with the net spin free. The atoms were held in that search, so it can miss a state that is lower only once they have moved. For the states that count it found none more than 0.03 eV lower.", "With r²SCAN, VASP also relaxed the states that are stable or nearly so in a larger supercell, of 168 atoms whose images lie 13.9 Å apart, and corrected them likewise. That changed their energies by 0.00 eV at +1, +0.03 eV at 0, +0.08 eV at −1, −0.07 eV at −2 and −0.12 eV at −3. DD-RSH-CAM wasn't run in that cell, and its energies at those charges are given the same changes. A still larger cell might move a level by up to as much again, either way. Any other charge takes the change of the nearest one that was repeated.", "As the Fermi level rises through the gap, the defect's charge seems to go from +1 to −1, then −2, then −3, then −5. (+1/−1) isn't settled, and came out 5.07 eV above the valence-band top and 2.39 eV below the conduction-band bottom. It takes more than one electron at once (negative U), and there the charge 0 lies 0.21 eV higher. (−1/−2) isn't settled, and came out 5.86 eV above the valence-band top and 1.60 eV below the conduction-band bottom. (−2/−3) isn't settled, and came out 6.12 eV above the valence-band top and 1.34 eV below the conduction-band bottom. (−3/−5) isn't settled, and came out 7.40 eV above the valence-band top and 0.06 eV below the conduction-band bottom. It takes more than one electron at once (negative U), and there the charge −4 lies 0.22 eV higher.", "Counting from the valence-band top, the study from r²SCAN's energies, in HSE06's gap of 5.8 eV, has (+1/−1) at 3.96 eV; (−1/−2) at 4.78 eV; (−2/−3) at 4.89 eV. That puts (+1/−1) 1.81 eV, (−1/−2) 0.99 eV and (−2/−3) 0.88 eV below HSE06's conduction-band bottom. Not all of that study's levels are settled.", "At a charge of +1, it has 4 N at 2.16 to 2.23 Å. At a charge of −1, it has 2 N at 1.90 to 1.98 Å and 1 C at 2.27 Å, and one C atom has moved 1.2 Å towards it. At a charge of −2, with one unpaired electron and 55% of the atoms' spin on one C, it has 4 N at 2.08 to 2.19 Å and 2 C at 2.36 to 2.44 Å, and one C atom has moved 1.2 Å towards it. At a charge of −3, it has 4 N at 2.07 to 2.28 Å and 2 C at 2.25 to 2.42 Å, and 3 C atoms have moved 0.9 to 1.2 Å off their sites. At a charge of −5, it has 4 N at 2.04 to 2.46 Å and 2 C at 2.31 to 2.42 Å, and 6 C atoms have moved 0.9 to 1.1 Å off their sites.", "The defect's own relaxation in DD-RSH-CAM gained 0.07 eV at +1, 0.08 eV at 0, 0.15 eV at −1, 0.09 eV at −2, 0.11 eV at −3, 0.10 eV at −4 and 0.14 eV at −5.", "The following capture's numbers are only for information, and aren't settled, since one of its two states isn't counted as stable. At a charge of −1 the defect can capture a hole from the valence-band top, which frees 4.85 eV. The atoms then rearrange, by 8.5 amu^½ Å in mass-weighted distance, and give 2.79 eV to phonons, so the emission peaks at 2.06 eV. Of that relaxation, 0.24 eV is the correction for the cell's size, mostly for the ions' polarisation beyond it. The motion and its forces are only those within the cell. An atom moves by 1.5 Å or more, even to the nearest copy of the final structure. Any error in DD-RSH-CAM's gap passes into these energies. So this capture's relaxation probably includes a step from one well to another, which one pair of parabolas doesn't describe, and no phonon energy, Huang–Rhys factor, barrier or width is given. This capture is at the level (0/−1), 4.85 eV above the valence-band top and 2.61 eV below the conduction-band bottom. That isn't among the levels above, since the state at a charge of 0 misses being stable by 0.21 eV where it comes nearest. In that state, with one unpaired electron and 55% of the atoms' spin on one C, it has 4 N at 1.99 to 2.40 Å.", "At a charge of −5 the search's last stage found a form 1.0 eV lower in PBEsol. It isn't counted, since it moved atoms too far out for this cell, may have distorted the crystal as a whole, or didn't settle in r²SCAN, so such a state isn't ruled out, and the energy and levels at that charge may be off by as much. That near the conduction-band bottom, and at so high a charge, (−3/−5) may not lie in the gap at all, given the error of the correction for the cell's size. At a charge of −5 the correction for the cell's size is 6.3 eV. It takes the charge as a point, and hasn't been tested here at so high a charge, so what rests on that state is less sure than usual. At a charge of −1 or −2 or −3 or −5 the defect has more electrons than its kind usually holds. The extra electrons may be trapped on the host's atoms beside it, and no run shows whether they would be lower if trapped far away."]}, "run_times": ["HSE06 single point, with a search for lower states, in our DFT code, 2 runs (84 to 85 atoms): 214 to 851 s each on 8 vCPUs (AMD EPYC, Intel Xeon).", "HSE06 relaxation, with a search for lower states, in our DFT code, 9 runs (84 to 85 atoms): 197 to 3,352 s each on 8 vCPUs (AMD EPYC, Intel Xeon).", "HSE06 band edges of the host in our DFT code (14 atoms): 15 s on 16 vCPUs (AMD EPYC).", "HSE06 relaxation of the host's own cell in our DFT code (14 atoms): 46 s on 8 vCPUs (Intel Xeon).", "HSE06 band edges of the host in our DFT code (14 atoms): 40 s on 8 vCPUs (AMD EPYC).", "DD-RSH-CAM single point, with a search for lower states, in our DFT code, 2 runs (84 to 85 atoms): 345 to 1,042 s each on 8 vCPUs (AMD EPYC).", "DD-RSH-CAM relaxation, with a search for lower states, in our DFT code, 9 runs (84 to 85 atoms): 413 to 2,541 s each on 8 vCPUs (AMD EPYC, Intel Xeon).", "DD-RSH-CAM band edges of the host in our DFT code (14 atoms): 22 s on 16 vCPUs (AMD EPYC).", "DD-RSH-CAM relaxation of the host's own cell in our DFT code (14 atoms): 86 s on 8 vCPUs (AMD EPYC).", "DD-RSH-CAM band edges of the host in our DFT code (14 atoms): 120 s on 8 vCPUs (Intel Xeon).", "HSE06 single point of a reference in our DFT code (1 atoms): 15 s on 8 vCPUs (Intel Xeon).", "r²SCAN single point, with a search for lower states, in our DFT code, 5 runs (84 to 85 atoms): 43 to 81 s each on 8 vCPUs (AMD EPYC, Intel Xeon).", "r²SCAN single point of a reference in our DFT code (1 atoms): 6 s on 8 vCPUs (Intel Xeon).", "G₀W₀ of the host in our DFT code (14 atoms): 20 s on 16 vCPUs (Intel Xeon).", "G₀W₀ of a doped supercell in our DFT code, 2 runs (85 atoms): 179 to 251 s each on 16 vCPUs (Intel Xeon)."]}